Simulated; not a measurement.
{"formula": "Eu", "space_group": "Cmme", "property": "the elastic constants, and the bulk, shear and Young's moduli", "method": {"name": "small strains, starting from the crystal as relaxed in r²SCAN+D3", "program": "our DFT code", "run_in": "r²SCAN+D3", "as_run": ["Our DFT code strained the relaxed crystal, in r²SCAN+D3."], "by_quantity": ["elastic constant C₁₁, elastic constant C₁₂, elastic constant C₁₃, elastic constant C₃₃, elastic constant C₄₄, elastic constant C₆₆: r²SCAN+D3; in the listed cell's axes, as a mean over any domains of the calculated Cmme structure"], "in_general": "The cell is strained slightly along each independent direction, its atoms are relaxed, and the elastic constants are read from the stresses, in the ground state's own method and magnetic order. The moduli are Hill's means for a dense polycrystal at 0 K. They say how a perfect crystal gives at first, and nothing of when it yields or breaks. Our DFT code, VASP or ABINIT gives the forces and stresses, and our own scripts fit the constants to them. Outside our DFT code they also relax the atoms, and they correct VASP's stress for its cutoff."}, "notes": ["Our DFT code strained the relaxed crystal, in r²SCAN+D3."], "caution": "Some of these results are doubtful; see the notes after them.", "values": {"bulk_modulus_in_GPa": 16, "shear_modulus_in_GPa": 10, "Young's_modulus_in_GPa": 25}, "structure": {"cell": {"a": 4.524, "b": 6.093, "c": 6.073}, "sites": [["Eu", "4g", 0, 0.25, 0.235]], "relaxed_in": "r²SCAN+D3", "starting_structure": "a measured one from the Crystallography Open Database"}, "notes_on_the_results": {"notes": ["Elastic constants in GPa (atoms relaxed under strains of about 2%, x along a and y in the plane of a and b): C₁₁ = 19.1, C₁₂ = 13.7, C₁₃ = 13.2, C₂₂ = 33.4, C₂₃ = 1.8, C₃₃ = 34.6, C₄₄ = 6.2, C₅₅ = 18.5, C₆₆ = 16.7.", "A polycrystal, by Hill's mean: bulk modulus 16.0 GPa, shear modulus 10.0 GPa, Young's modulus 24.9 GPa, Poisson's ratio 0.24. The crystal is so anisotropic that the mean is only a rough guide, since Reuss's and Voigt's bounds put the shear modulus between 7.9 and 12.2 GPa."]}, "run_times": {"this_calculation": ["Our DFT code, r²SCAN+D3 relaxation in a fixed cell for the elastic constants, 7 runs (4 atoms, 2,166 k-points, spin-polarised): from 72 s (1 step) to 4.0 min (3 steps) on 16 vCPUs, summing to 20 min."]}}